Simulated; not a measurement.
{"film": "amorphous In–Ga–Zn oxide (In:Ga:Zn = 4:1:1)", "defect": "one added H", "series": "Added H atoms in amorphous In–Ga–Zn oxide (In:Ga:Zn = 4:1:1), from site to site", "method": "Plane-wave PAW DFT in our DFT code, at the one k-point (¼, ¼, ¼) and at the film's own fixed lattice. r²SCAN found the structures, with the middle of a smooth cutoff at 330 eV in the searches and then at 540 eV. HSE06, DD-PBE0 and HISS are single points at those structures, at 510 eV. DD-PBE0 has 1/ε∞ = 0.257 of exact exchange, by the film's calculated ε∞, and HISS is a double range-separated hybrid. An even number of electrons was relaxed without spin, and then tested for a lower magnetic state in r²SCAN, but in the hybrids only at saddles with a narrow gap. \"HSE06, relaxed\" is no single point, but has each structure converged again in HSE06. At each charge DFT relaxed starting structures about the site, and for a full shell that stayed there a learned potential proposed more. The lowest form at the site was taken, which needn't be the lowest in the cell. Where hops were searched, it then settled, step by step, into any lower minimum that it reaches with its electrons kept, either over less than 0.2 eV or, if that minimum is no hop away, by a way no higher than its lowest hop. Values are for the settled form unless they say otherwise. H was searched throughout one sphere, of radius 3.5 Å about an O, so its forms lie at different places. At +1 it's a hydroxyl. At −1 it was searched as H⁻ on metal, and separately as a hydroxyl beside two electrons that metals trap within 4.2 Å of the H, and a level takes the lower of those in each method unless it says otherwise. That second search mostly began by drawing two metals together as the O between them made way. It had no learned potential, hops or settling, so how fast its form arises is unknown, and charge 0 wasn't started from it. A formation energy has the Fermi level at the conduction edge, counts O from ½O₂ and H from ½H₂ at rest, and has Kumagai and Oba's correction for a charge's images. A level (q/q′) is the Fermi level at which those charges tie. Levels are counted from the same method's conduction edge in the perfect cell, with its atoms at rest, so a negative one is in the gap and a positive one in the band. That edge is at Γ, from a 2×2×2 mesh. Electrons that spread over more than a quarter of the atoms are the band's, and give no value. Atoms' shares and charges, lengths and harmonic wavenumbers are r²SCAN's. A free energy adds the ideal gas and three modes for each atom that comes or goes, and no other change in the film's vibrations or edges. To see whether the glass itself had relaxed, each full shell's form was undone, with any missing O put back in the best of up to 25 holes. A form one hop away wasn't, and may include such a gain. It's the end of one of the lowest few hops, and others may end lower. In, Ga and Zn count as bonded to O within 2.65, 2.35 and 2.5 Å, and to H within 2.45, 2.2 and 2.25. A bond to O is broken or made if it passes that by 0.15 Å on both sides. Coordinates are in Å from the O, the vacant site, the H or the middle of two H.", "film's_making": "The film is modelled by 7 cubic, periodic and stoichiometric cells of 174 atoms, with no surface and no hydrogen of their own. A learned potential cooled each from a melt, at 10 K/ps from 1,900 to 700 K, at no pressure. 1 more of this film's cells was dropped for beginning to crystallise. r²SCAN relaxed the cells to zero pressure, though a cube keeps a shear stress of about 1 GPa, and aged them: it put a vacancy (neutral, and +2) or a proton at each O, or a hydride beside each metal atom, relaxed, undid that and relaxed again, and kept any form that was over 0.04 eV lower with no O–O or metal–metal bond. A wider search can still find lower ones. A sputtered or ALD film isn't made so, and its structure may differ.", "known_errors": "At 34 sites r²SCAN's search was repeated with twice the effort and another seed. Of their 60 forms, 49 kept their energy within 0.05 eV. Seven came out lower, by up to 0.4 eV (about 30% of r²SCAN's gap), and four higher, by up to 0.75. Forms in five compositions were relaxed again in cells eight times as large, in r²SCAN at the lower cutoff and with no new search. Some bare vacancies then gave their electrons to the band, and fell by 0.4 to 1.5 eV (30% of r²SCAN's gap or more), so the small cell can hold forms that a film wouldn't. They were all three neutral ones whose filled level lay within 0.3 eV of the conduction edge, three of 13 from there to 0.7, and seven of nine at +1 within 0.6, but none of 13 deeper forms. With electrons kept at the defect, 39 levels moved by 0.05 eV (root mean square; 4% of that gap), and 81 formation energies by 0.06, but 20 others, in which more than five atoms move over 0.5 Å, by 0.18 (15%). At the same structures, 16 r²SCAN levels differed in VASP by 0.04 eV, and 40 formation energies by 0.07 (root mean squares; 3 and 5% of the gap). From each method's conduction edge, 29 levels lay on average 0.57 eV higher in r²SCAN than in the RPA with G₀W₀'s edge, and 0.40 higher in HSE06 (19 and 14% of G₀W₀'s gap). DD-PBE0's and HISS's differed from the RPA's by 2 and 5% of it (root mean squares), though their gaps are 17% wider. Those tests were made before the hydroxyl was searched at −1. With about twice the starts its energy stayed within 0.05 eV at 17 of 24 sites, fell at six, by up to 0.3 eV (about 25% of r²SCAN's gap), and rose at one, by 0.4. A site then also starts from the whole cell's other minima, which lowered about one in eight, by a median of 0.3 eV and up to 1.2. Others may be missed by as much. In cells eight times as large, 20 forms with two electrons trapped beside one H were relaxed again too. Five of the nine whose filled level lay over r²SCAN's conduction edge or within 0.3 eV of it gave them to the band, but none of 11 deeper ones. With their electrons kept, their levels moved by 0.05 eV (root mean square; 3% of r²SCAN's gap). With the hydroxyl, 13 r²SCAN levels differed in VASP by 0.02 eV (2% of the gap), and 11 lay on average 0.57 eV over the RPA's, HSE06's 0.36 over, DD-PBE0's 0.04 under and HISS's 0.06 over (19, 12, 1 and 2% of G₀W₀'s gap). The correction for images puts its whole charge at the H, which by a model of two point charges lowers its level by about 0.02 eV.", "lab_check": "We found no measured thermodynamic level or formation energy of this defect in an amorphous film, so those and their trends with composition are unchecked. r²SCAN and HSE06 make H a shallow donor in crystalline ZnO, In₂O₃ and β-Ga₂O₃, as H or muonium is observed to be, while DD-PBE0 and HISS put its (+1/−1) level 0.3 eV under β-Ga₂O₃'s conduction edge. In dense amorphous InGaZnO₄ each method makes the lowest H⁺ stabler than the lowest H⁻ up to the conduction edge, in all eight cells, and in HSE06 no neutral atom was stable at any of 58 sites, as measured carriers and muons imply. A hydroxyl beside two trapped electrons, which was searched after that check, is stabler than the cell's lowest H⁺ at the edge in one of them in DD-PBE0 and HISS, and in none in r²SCAN or HSE06. With no bar set, H⁻'s filled level there (at the 50 or so sites where it stood out from the valence band) was on average 27% shallower in HSE06 than a measured state that grows with H but may be OH's, and 3 to 6% deeper in HISS and DD-PBE0. Five of hydrogen's harmonic wavenumbers in crystalline ZnO and In₂O₃ were 5.3% from measured ones in r²SCAN (root mean square, with the stretches' anharmonicity taken out), which just misses our bar of 5%. HSE06's gap of amorphous InGaZnO₄ is 21% under measured ones, and DD-PBE0's and HISS's are 8 to 9% over.", "cell": {"atoms": "In48 Ga12 Zn12 O102", "side_Å": 13.05, "film's_density_g/cm³": 6.37}, "site": "cell 4, site 133, an O that was chosen at random, apart from its cell's others", "cell's_gap_eV": {"r²SCAN": 1.27, "HSE06": 2.29, "DD-PBE0": 3.04, "HISS": 3.21, "HSE06, relaxed": 2.35}, "calculated_static_permittivity_in_the_correction": 14.0, "charges": [{"charge": "+1", "starting_structures": "52, of which 7 went to another place or bonding", "hydrogen_is": "a hydroxyl", "hydrogen": [{"nearest_O_Å": 1.009, "next_O_Å": 1.64, "between_those_O_Å": 2.64, "nearest_O's_metals": "Zn at 2.08 Å (4 O), In at 2.17 Å (5 O), In at 2.31 Å (5 O)", "Bader_charge_e": 0.61}], "from_the_chosen_site_Å": 3.77, "film's_change": {"furthest_move": "O by 0.76 Å", "move_over_0.5_Å": "4 O", "bonds_broken": "1 In–O and 2 Ga–O", "bonds_made": "1 In–O and 2 Zn–O"}, "atoms_within_3.5_Å_xyz": "H 0.00 0.00 0.00; O 0.02 0.78 -0.65; O -0.34 -1.23 1.03; Zn -1.19 2.07 0.44; In -0.73 -0.38 -2.33; O 2.30 -0.74 -0.73; In 2.25 1.28 -0.37; O -2.41 -0.57 -0.88; O -1.18 1.05 2.14; O 1.77 1.25 1.62; In 0.55 -0.11 2.67; In -2.32 -0.67 1.29; Zn 1.22 -2.65 -1.70", "H's_wavenumbers_cm⁻¹": [2860, 1232, 1128], "formation_energy_eV": {"r²SCAN": -1.22, "HSE06": -1.12, "DD-PBE0": -0.81, "HISS": -0.88, "HSE06, relaxed": -1.08}, "of_which_the_images'_correction_in_r²SCAN_eV": 0.08, "to_add_for_a_free_energy_eV": {"for its H, against 0.05 bar of H₂": {"100 °C": 0.44}}}, {"charge": "0", "searched_without": "any start from the hydroxyl beside trapped electrons, which with one electron may be a form too, and the lowest", "starting_structures": "2, of which 2 gave electrons to the conduction band", "no_form": "r²SCAN found none here, and the hybrids weren't tried."}, {"charge": "−1", "searched_as": "H⁻ on metal", "starting_structures": "45, of which 6 went to another place or bonding and 13 gave electrons to the conduction band", "hydrogen_is": "H on metal", "hydrogen": [{"nearest_O_Å": 2.248, "its_metals": "Zn at 1.61 Å (3 O), In at 1.82 Å (4 O)", "Bader_charge_e": -0.36}], "from_the_chosen_site_Å": 2.82, "film's_change": {"furthest_move": "Zn by 0.37 Å", "bonds_broken": "1 Zn–O"}, "atoms_within_3.5_Å_xyz": "H 0.00 0.00 0.00; Zn 1.10 -0.97 -0.67; In -0.48 1.24 -1.25; O -0.19 0.29 2.22; O -2.22 1.13 0.07; O -1.72 -0.46 -2.08; O 1.93 -1.75 0.99; O 2.65 0.86 0.24; O 1.67 -0.07 -2.34; O 0.42 2.95 -0.18; In 0.42 -1.65 2.52; O 0.57 -2.81 -1.15; O -1.04 -2.64 1.35; Ga -3.06 -0.57 -0.55; In -2.08 1.03 2.20", "H's_wavenumbers_cm⁻¹": [1711, 1285, 527], "highest_filled_Kohn–Sham_level_with_over_8%_on_H,_where_near_or_over_the_valence_edge_eV": {"r²SCAN": -0.78, "HSE06": -1.67, "DD-PBE0": -2.41, "HISS": -2.49, "HSE06, relaxed": -1.76}, "formation_energy_eV": {"r²SCAN": 0.94, "HSE06": 0.74, "DD-PBE0": 0.39, "HISS": 0.2, "HSE06, relaxed": 0.69}, "of_which_the_images'_correction_in_r²SCAN_eV": 0.11, "a_lower_form_one_hop_away": {"hop": "from H on metal to a hydroxyl", "barrier_in_r²SCAN_eV": 0.88, "formation_energy_eV": {"r²SCAN": 0.6, "HSE06": 0.34, "DD-PBE0": 0.03, "HISS": 0.0, "HSE06, relaxed": 0.26}}, "to_add_for_a_free_energy_eV": {"for its H, against 0.05 bar of H₂": {"100 °C": 0.33, "250 °C": 0.45}}}, {"charge": "−1", "searched_as": "a hydroxyl beside two trapped electrons", "starting_structures": "97, of which 58 gave electrons to the conduction band, 5 went to another place or bonding and 4 trapped their charge elsewhere in the film", "hydrogen_is": "a hydroxyl", "hydrogen": [{"nearest_O_Å": 0.98, "next_O_Å": 2.63, "between_those_O_Å": 2.95, "nearest_O's_metals": "In at 2.18 Å (6 O), In at 2.18 Å (6 O), In at 2.27 Å (6 O)", "Bader_charge_e": 0.54}], "trapped_electrons": {"of_the_highest_filled_level": "Zn with 3 O has 16% (and gains 0.42 e), In with 4 O has 14% (and gains 0.47 e)", "closest_of_those_metals": "Zn–In at 2.53 Å, against 3.03 in the perfect film"}, "from_the_chosen_site_Å": 2.96, "film's_change": {"furthest_move": "In by 0.96 Å", "move_over_0.5_Å": "1 In, 3 O and 1 Zn", "bonds_broken": "1 In–O, 1 Ga–O and 1 Zn–O", "bonds_made": "3 In–O and 1 Zn–O"}, "atoms_within_3.5_Å_xyz": "H 0.00 0.00 0.00; O -0.33 -0.21 0.90; Zn 0.86 -1.38 -1.65; In -0.44 0.66 -2.40; In -2.30 0.70 0.99; In 0.45 -2.19 1.37; O -2.28 0.62 -1.15; O 2.44 0.39 -0.95; In 0.77 1.03 2.45; O 0.35 2.48 -1.31; O 1.90 -2.20 -0.18; O -0.91 2.18 1.82; O 1.94 -0.83 2.31; O -1.05 -3.12 0.18; Zn -0.83 3.20 0.11; O 1.96 2.35 1.34; In 3.35 -0.82 0.55", "H's_wavenumbers_cm⁻¹": [3383, 916, 594], "trapped_electrons'_Kohn–Sham_level_eV": {"r²SCAN": 0.21, "HSE06": -0.2, "DD-PBE0": -0.86, "HISS": -0.57, "HSE06, relaxed": -0.45}, "formation_energy_eV": {"r²SCAN": 0.5, "HSE06": 0.28, "DD-PBE0": -0.04, "HISS": -0.03, "HSE06, relaxed": 0.22}, "of_which_the_images'_correction_in_r²SCAN_eV": 0.05, "to_add_for_a_free_energy_eV": {"for its H, against 0.05 bar of H₂": {"100 °C": 0.42}}, "relaxed_at_+1,_in_r²SCAN_at_the_lower_cutoff": {"over_the_form_given_at_+1_eV": 0.09, "film's_furthest_atom_from_its_first_place_Å": 0.73}}], "level_(+1/−1)_from_the_conduction_edge_eV": {"r²SCAN": 0.86, "HSE06": 0.7, "DD-PBE0": 0.38, "HISS": 0.43, "HSE06, relaxed": 0.65}, "that_level_with_each_form_at_−1_eV": {"searched as H⁻ on metal": {"r²SCAN": 1.08, "HSE06": 0.93, "DD-PBE0": 0.6, "HISS": 0.54, "HSE06, relaxed": 0.89}, "searched as a hydroxyl beside two trapped electrons": {"r²SCAN": 0.86, "HSE06": 0.7, "DD-PBE0": 0.38, "HISS": 0.43, "HSE06, relaxed": 0.65}}, "that_level_with_the_lower_forms_one_hop_away_eV": {"r²SCAN": 0.86, "HSE06": 0.7, "DD-PBE0": 0.38, "HISS": 0.43, "HSE06, relaxed": 0.65}, "stable_charge_at_the_conduction_edge,_before_any_hop": {"r²SCAN": "+1", "HSE06": "+1", "DD-PBE0": "+1", "HISS": "+1", "HSE06, relaxed": "+1"}, "those_methods_agree_on_it": true, "notes": ["At charge +1, it settled outside the places or the bonding that were searched, and the values are for where it went.", "In the second form at −1, in r²SCAN and HSE06, the highest filled level lies over the conduction edge or within 0.3 eV of it, so in a larger cell the band may take its electrons."], "note_on_the_runs": "A run of rough relaxations has up to four, with the time of all and the steps of the longest.", "run_times": ["rough r²SCAN relaxations of a search, in our DFT code, 33 runs (174 to 175 atoms): 46 to 543 s each on 8 vCPUs (AMD EPYC).", "relaxations with a learned potential, and not DFT, 2 runs (175 atoms): 6 to 8 s each on one shared H100.", "r²SCAN relaxation and single point, in our DFT code, 5 runs (174 to 175 atoms): 209 to 351 s each on 8 vCPUs (AMD EPYC, Intel Xeon).", "single points in HSE06, DD-PBE0, HISS, with the search for lower states, in our DFT code, 3 runs (174 to 175 atoms): 40 to 52 s each on one H200.", "HSE06 relaxation and single point, in our DFT code, 3 runs (174 to 175 atoms): 21 to 34 s each on one H200.", "r²SCAN force constants by finite differences, in our DFT code, 3 runs (175 atoms): 285 to 661 s each on 8 vCPUs (AMD EPYC, Intel Xeon).", "the molecule H₂ in each method, in our DFT code (2 atoms): 136 s on one H200.", "rough r²SCAN relaxations of a search, in our DFT code, 27 runs (174 to 175 atoms): 139 to 2,923 s each on 4 vCPUs (AMD EPYC, Intel Xeon).", "single points in HSE06, DD-PBE0, HISS, with the search for lower states, in our DFT code (175 atoms): 42 s on one H100.", "HSE06 relaxation and single point, in our DFT code (175 atoms): 24 s on one H100.", "r²SCAN relaxation and single point, in our DFT code (174 atoms): 15 s on one H200.", "single points in r²SCAN, HSE06, DD-PBE0, HISS, with the search for lower states, in our DFT code (174 atoms): 136 s on one H200.", "single points in HSE06, with the search for lower states, in our DFT code (174 atoms): 38 s on one H200."]}